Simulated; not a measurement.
{"formula": "LaPdCuGe2", "space_group": "I-4m2", "property": "orbital make-up of the electronic states", "method": {"name": "r²SCAN, with Löwdin's projections of the states", "program": "our DFT code", "known_error": "In our tests on 61 crystals, our DFT code and VASP agreed within 0.05 eV on a centre and 1 point on a share nine times in ten, but another choice of orbitals often changes a share by 10 to 60% of itself, and typically moves a centre by 0.1 eV, or by 0.3 for an early metal's d and 0.7 for a metal's p."}, "notes": ["Our DFT code projects the states on free atoms' orbitals, made orthogonal by Löwdin's method, and our own script averages over energy, so counts and shares are approximate.", "A shell's centre is the mean energy of the middle 80% of its filled states, over all its element's atoms, and its marks are the means around their 10% and 90% points. Its count includes its share of the bonds, so a formally empty shell has one too.", "Energies are from the Fermi level, and states are counted down to −12 eV, or −17 for La 5d, Ge 4s and Ge 4p. A shell may have gaps between its marks, so its centre is a mean and needn't be a level. Weight in a distant band can pull a mark far out, and the centre too.", "Densities of states are of both spins, and are converged to about 5%, except beside narrow peaks and in dips. Those at the Fermi level are averaged over about 0.1 eV, so beside a steep edge they take in its tail.", "The rest of the states lies in shells that aren't named, such as most elements' outer s, or in no orbital, as between the atoms. Most metals' empty p shells aren't projected on, so their neighbours' counts and shares take in part of that weight.", "The d shell of La is wide enough to take in part of the neighbours' states, so its weight in the filled states and at the Fermi level can be too high.", "The f shell of La is empty in the free atom, so its count is mixed in from other states, and its weight in the filled states and at the Fermi level depends much on the projection."], "values": {"filled_shells": {"La 5d": {"electrons_per_atom": 2.2, "centre_eV": -2.49, "lower_mark_eV": -7.9, "upper_mark_eV": -0.4}, "La 4f": {"electrons_per_atom": 0.2, "centre_eV": -1.98, "lower_mark_eV": -5.5, "upper_mark_eV": -0.2}, "Pd 4d": {"electrons_per_atom": 9.3, "centre_eV": -3.45, "lower_mark_eV": -4.9, "upper_mark_eV": -1.6}, "Cu 3d": {"electrons_per_atom": 9.7, "centre_eV": -3.17, "lower_mark_eV": -4.0, "upper_mark_eV": -2.2}, "Ge 4s": {"electrons_per_atom": 1.4, "centre_eV": -8.88, "lower_mark_eV": -10.4, "upper_mark_eV": -3.5}, "Ge 4p": {"electrons_per_atom": 3.0, "centre_eV": -3.06, "lower_mark_eV": -6.0, "upper_mark_eV": -0.7}}, "states_at_the_fermi_level_per_eV_per_atom": 0.36, "mean_states_per_eV_per_atom_in_ranges_from_the_fermi_level": {"−1.5 to 0 eV": 0.62, "−0.3 to 0 eV": 0.38, "0 to 0.3 eV": 0.36, "0 to 1.5 eV": 0.28}, "shares_at_the_fermi_level_percent": {"Ge 4p": 34, "La 5d": 29, "Pd 4d": 13, "Cu 3d": 7, "La 4f": 5, "Ge 4s": 4, "the rest": 7}, "states_at_the_fermi_level_per_eV_per_atom_of_its_element": {"La 5d": 0.53, "La 4f": 0.082, "Pd 4d": 0.23, "Cu 3d": 0.12, "Ge 4s": 0.04, "Ge 4p": 0.31}}, "structure": {"cell": {"a": 4.303, "c": 10.182}, "sites": [["La", "2a", 0, 0, 0], ["Pd", "2c", 0, 0.5, 0.25], ["Cu", "2d", 0, 0.5, 0.75], ["Ge", "4e", 0, 0, 0.3756]], "relaxed_in": "r²SCAN", "starting_structure": "a calculated one from the Alexandria database"}, "ground_state": {"method": "r²SCAN", "program": "our DFT code", "energy_above_hull_meV_per_atom": 2, "magnetic_order": "none"}, "notes_on_the_results": {"notes": ["Within 1.5 eV of the Fermi level the density of states, per eV and atom and averaged over about 0.1 eV, is highest (0.83) at −1.05 eV. It stays above half of that from −1.93 to −0.28 eV, which reaches beyond those 1.5 eV. Within 1.5 eV of the Fermi level it is lowest (0.17) at +1.05 eV."]}, "run_times": {"this_property": ["Our DFT code, r²SCAN single point with density of states (5 atoms, 9×9×9 k-mesh, 17×17×17 k-mesh for the density of states): 70 s on 4 vCPUs (AMD EPYC)."]}}